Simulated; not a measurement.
{"series": "XPS lines: the dangling bonds of one stack, in a stack of amorphous HfO₂ on monolayer MoS₂", "what_changes": "its site. The atom with the hole differs too, as each member says", "about": "These values are gathered from the members' own records, and the series may have further members that aren't given here. A pair of members is compared in the methods that have both. The methods disagree on it if two put it in opposite orders, each by more than any stated margin, and it's otherwise too close to tell if one is within that margin. Signs are counted likewise. A percentage is null where the mean size is within the margin. Agreement between methods doesn't show that they're right.", "quantities": [{"quantity": "the change that the defect makes in an atom's Hf 4f binding energy, in eV, with the defect in charge −1", "methods_and_checks": ["XPS binding energies by ΔSCF in VASP 6.6.1, with plane waves to 420 eV and PAW potentials, in the screened hybrid HSE06, the meta-GGA r²SCAN and the GGA PBEsol, each self-consistent. A binding energy is the total energy with one core electron taken from one atom, less the ground state's, with the atoms held. The valence electrons relax about the hole. The hole is spherical and has no spin, and the other core electrons are frozen, so there are no multiplets, spin–orbit splittings, satellites or widths. The structures were relaxed beforehand in our DFT code's HSE06 with D3(BJ). The runs have the one k-point (¼, ¼, ¼). The electron leaves the cell, and the hole's periodic images are removed by this study's own solution of Komsa and Pasquarello's model, with the layers' calculated optical permittivities. That leaves a lone hole at its nearest interface, with the thick layer on each side going on for ever, and with any layer of under 8.5 Å between them as it is. No layer has free carriers. That model has 0.9 Å of vacuum on each side of the monolayer, which best fitted the calculated potential about holes in such stacks. The defect has the lowest form that a search found near its site, from starts that were built by rule or proposed by learned potentials. It's named as it was built, and its bonds show what it became. Only a few of the added and near atoms have a hole. Most near ones were picked for a bond to an added atom or for the largest change of their potential in our DFT code, so they aren't typical. Each charge has the spin that a search for lower electronic states found in our DFT code, and keeps it with the hole. Of the charges that stayed at the defect, those given are up to three that HSE06 has lowest as the Fermi level crosses the gap of monolayer MoS₂, with the one at its top, and the neutral one of a bare O vacancy. None under −4 was tried, and those over +4 only for some impurities and added protons. The defect's own images are removed by that model too, with static permittivities, and its cell is lined up with the clean stack at the far atoms. Each binding energy is calculated as a difference from the same line in a gas. A shift uses no measured value. The valence edge of monolayer MoS₂ is the lone sheet's, at the layer's middle in the clean stack, in each functional's own bands, and a crystal's includes spin–orbit coupling. Its distance from this cell's last filled level is our DFT code's, with r²SCAN's for PBEsol. A measurement from the Fermi level is higher by that level's height over the edge. Against measurements, this study's HSE06 values (r²SCAN's at metals) were off on average by 0.32 eV (28.4%) in 55 shifts of atoms at interfaces or defects (with the right sign in 50 of the 51 of 0.3 eV or more), 0.33 eV (12.1%) in 16 shifts between layers (with the right sign in 16 of the 16 of 0.3 eV or more) and 0.42 eV (42% of a typical shift of 1 eV) in 38 lines counted from another element's or from a metal's Fermi level. Our marks are 25% with nine right signs in ten for each of the first two groups, and 0.5 eV for the third. By those, the first misses. Without GeO₂'s values, whose miss led us to change Ge's PAW file, the first group was 0.29 eV (26.6%) off, and the first misses. 49 more measured values have no calculated one. A measured peak's assignment to a bonding is itself often inferred, and some were measured on another shell, as Ga's and Ge's 3d. As a test of the frozen core, HSE06's shifts between gas molecules were set against all-electron ΔSCF in PySCF: Hf 4f was, on average over 3 shifts, 0.29 eV (21%) too large. Each value is one atom's, in one small model, and atoms of one bonding differ by a few tenths of an eV in a glass. The core is frozen but for the hole."], "members": [{"member": "a dangling bond on O, backed by one Hf (built at H194), 2.0 Å into the amorphous HfO₂ from interface 1: Hf77, 2.1 Å from the defect's centre, with bonds to six O", "HSE06": -0.21, "r²SCAN": -0.19, "PBEsol": -0.18}, {"member": "a dangling bond on O, backed by two Hf (built at H192), 1.2 Å into the amorphous HfO₂ from interface 1: Hf70, 2.0 Å from the defect's centre, with bonds to five O and one S", "HSE06": -0.72, "r²SCAN": -0.68, "PBEsol": -0.63}], "agreement": {"margin": 0.1, "all methods": {"on_each_member's_sign": {"agree": 2, "disagree": 0}, "on_each_pair's_order": {"agree": 1, "disagree": 0}}, "r²SCAN against HSE06": {"on_each_member's_sign": {"agree": 2, "disagree": 0}, "on_each_pair's_order": {"agree": 1, "disagree": 0}, "mean_difference": 0.03, "mean_absolute_difference_as_percent_of_the_mean_size": 6.5, "mean_absolute_difference_in_changes_between_members_as_percent_of_their_mean_size": 3.9}, "PBEsol against HSE06": {"on_each_member's_sign": {"agree": 2, "disagree": 0}, "on_each_pair's_order": {"agree": 1, "disagree": 0}, "mean_difference": 0.06, "mean_absolute_difference_as_percent_of_the_mean_size": 12.9, "mean_absolute_difference_in_changes_between_members_as_percent_of_their_mean_size": 11.8}}}, {"quantity": "the change that the defect makes in an atom's O 1s binding energy, in eV, with the defect in charge −1", "methods_and_checks": ["XPS binding energies by ΔSCF in VASP 6.6.1, with plane waves to 420 eV and PAW potentials, in the screened hybrid HSE06, the meta-GGA r²SCAN and the GGA PBEsol, each self-consistent. A binding energy is the total energy with one core electron taken from one atom, less the ground state's, with the atoms held. The valence electrons relax about the hole. The hole is spherical and has no spin, and the other core electrons are frozen, so there are no multiplets, spin–orbit splittings, satellites or widths. The structures were relaxed beforehand in our DFT code's HSE06 with D3(BJ). The runs have the one k-point (¼, ¼, ¼). The electron leaves the cell, and the hole's periodic images are removed by this study's own solution of Komsa and Pasquarello's model, with the layers' calculated optical permittivities. That leaves a lone hole at its nearest interface, with the thick layer on each side going on for ever, and with any layer of under 8.5 Å between them as it is. No layer has free carriers. That model has 0.9 Å of vacuum on each side of the monolayer, which best fitted the calculated potential about holes in such stacks. The defect has the lowest form that a search found near its site, from starts that were built by rule or proposed by learned potentials. It's named as it was built, and its bonds show what it became. Only a few of the added and near atoms have a hole. Most near ones were picked for a bond to an added atom or for the largest change of their potential in our DFT code, so they aren't typical. Each charge has the spin that a search for lower electronic states found in our DFT code, and keeps it with the hole. Of the charges that stayed at the defect, those given are up to three that HSE06 has lowest as the Fermi level crosses the gap of monolayer MoS₂, with the one at its top, and the neutral one of a bare O vacancy. None under −4 was tried, and those over +4 only for some impurities and added protons. The defect's own images are removed by that model too, with static permittivities, and its cell is lined up with the clean stack at the far atoms. Each binding energy is calculated as a difference from the same line in a gas, and put on an absolute scale by the measured O 1s at 539.9 eV in H₂O (as given in Huang, J. Chem. Theory Comput., 20, 7990, 2024). A shift uses no measured value. The valence edge of monolayer MoS₂ is the lone sheet's, at the layer's middle in the clean stack, in each functional's own bands, and a crystal's includes spin–orbit coupling. Its distance from this cell's last filled level is our DFT code's, with r²SCAN's for PBEsol. A measurement from the Fermi level is higher by that level's height over the edge. Against measurements, this study's HSE06 values (r²SCAN's at metals) were off on average by 0.32 eV (28.4%) in 55 shifts of atoms at interfaces or defects (with the right sign in 50 of the 51 of 0.3 eV or more), 0.33 eV (12.1%) in 16 shifts between layers (with the right sign in 16 of the 16 of 0.3 eV or more) and 0.42 eV (42% of a typical shift of 1 eV) in 38 lines counted from another element's or from a metal's Fermi level. Our marks are 25% with nine right signs in ten for each of the first two groups, and 0.5 eV for the third. By those, the first misses. Without GeO₂'s values, whose miss led us to change Ge's PAW file, the first group was 0.29 eV (26.6%) off, and the first misses. 49 more measured values have no calculated one. A measured peak's assignment to a bonding is itself often inferred, and some were measured on another shell, as Ga's and Ge's 3d. Of the shifts in the first two groups, O's 12 were 0.50 eV (32.1%) off. As a test of the frozen core, HSE06's shifts between gas molecules were set against all-electron ΔSCF in PySCF: O 1s was, on average over 15 shifts, 0.02 eV (1%) off. Each value is one atom's, in one small model, and atoms of one bonding differ by a few tenths of an eV in a glass. The core is frozen but for the hole."], "members": [{"member": "a dangling bond on O, backed by one Hf (built at H194), 2.0 Å into the amorphous HfO₂ from interface 1: O120, 2.7 Å from the defect's centre, with bonds to four Hf", "HSE06": -0.25, "r²SCAN": -0.24, "PBEsol": -0.22}, {"member": "a dangling bond on O, backed by one Hf (built at H194), 2.0 Å into the amorphous HfO₂ from interface 1: O121, 0.0 Å from the defect's centre, with bonds to two Hf", "HSE06": -1.55, "r²SCAN": -1.53, "PBEsol": -1.36}, {"member": "a dangling bond on O, backed by three Hf (built at H191), 2.0 Å into the amorphous HfO₂ from interface 1: O155, 0.0 Å from the defect's centre, with bonds to three Hf", "HSE06": -2.52, "r²SCAN": -2.49, "PBEsol": -2.28}, {"member": "a dangling bond on O, backed by three Hf (built at H191), 2.0 Å into the amorphous HfO₂ from interface 1: O99, 3.1 Å from the defect's centre, with bonds to two Hf", "HSE06": -0.23, "r²SCAN": -0.21, "PBEsol": -0.19}, {"member": "a dangling bond on O, backed by three Hf (built at H196), 1.5 Å into the amorphous HfO₂ from interface 2: O131, 2.4 Å from the defect's centre, with bonds to three Hf", "HSE06": -0.22, "r²SCAN": -0.2, "PBEsol": -0.17}, {"member": "a dangling bond on O, backed by three Hf (built at H196), 1.5 Å into the amorphous HfO₂ from interface 2: O189, 0.0 Å from the defect's centre, with bonds to three Hf", "HSE06": -2.46, "r²SCAN": -2.44, "PBEsol": -2.23}, {"member": "a dangling bond on O, backed by two Hf (built at H192), 1.2 Å into the amorphous HfO₂ from interface 1: O137, 0.0 Å from the defect's centre, with bonds to two Hf", "HSE06": -2.68, "r²SCAN": -2.62, "PBEsol": -2.42}, {"member": "a dangling bond on O, backed by two Hf (built at H193), 1.2 Å into the amorphous HfO₂ from interface 1: O162, 0.0 Å from the defect's centre, with bonds to two Hf", "HSE06": -2.54, "r²SCAN": -2.49, "PBEsol": -2.3}, {"member": "a dangling bond on O, backed by two Hf (built at H193), 1.2 Å into the amorphous HfO₂ from interface 1: O98, 2.6 Å from the defect's centre, with bonds to four Hf", "HSE06": -0.45, "r²SCAN": -0.42, "PBEsol": -0.39}], "agreement": {"margin": 0.1, "all methods": {"on_each_member's_sign": {"agree": 9, "disagree": 0}, "on_each_pair's_order": {"agree": 30, "disagree": 0, "too_close_to_tell": 6}}, "r²SCAN against HSE06": {"on_each_member's_sign": {"agree": 9, "disagree": 0}, "on_each_pair's_order": {"agree": 30, "disagree": 0, "too_close_to_tell": 6}, "mean_difference": 0.0289, "mean_absolute_difference_as_percent_of_the_mean_size": 2.0, "mean_absolute_difference_in_changes_between_members_as_percent_of_their_mean_size": 1.4}, "PBEsol against HSE06": {"on_each_member's_sign": {"agree": 9, "disagree": 0}, "on_each_pair's_order": {"agree": 30, "disagree": 0, "too_close_to_tell": 6}, "mean_difference": 0.149, "mean_absolute_difference_as_percent_of_the_mean_size": 10.4, "mean_absolute_difference_in_changes_between_members_as_percent_of_their_mean_size": 8.9}}}, {"quantity": "the change that the defect makes in an atom's O 1s binding energy, in eV, with the defect in charge +1", "methods_and_checks": ["XPS binding energies by ΔSCF in VASP 6.6.1, with plane waves to 420 eV and PAW potentials, in the screened hybrid HSE06, the meta-GGA r²SCAN and the GGA PBEsol, each self-consistent. A binding energy is the total energy with one core electron taken from one atom, less the ground state's, with the atoms held. The valence electrons relax about the hole. The hole is spherical and has no spin, and the other core electrons are frozen, so there are no multiplets, spin–orbit splittings, satellites or widths. The structures were relaxed beforehand in our DFT code's HSE06 with D3(BJ). The runs have the one k-point (¼, ¼, ¼). The electron leaves the cell, and the hole's periodic images are removed by this study's own solution of Komsa and Pasquarello's model, with the layers' calculated optical permittivities. That leaves a lone hole at its nearest interface, with the thick layer on each side going on for ever, and with any layer of under 8.5 Å between them as it is. No layer has free carriers. That model has 0.9 Å of vacuum on each side of the monolayer, which best fitted the calculated potential about holes in such stacks. The defect has the lowest form that a search found near its site, from starts that were built by rule or proposed by learned potentials. It's named as it was built, and its bonds show what it became. Only a few of the added and near atoms have a hole. Most near ones were picked for a bond to an added atom or for the largest change of their potential in our DFT code, so they aren't typical. Each charge has the spin that a search for lower electronic states found in our DFT code, and keeps it with the hole. Of the charges that stayed at the defect, those given are up to three that HSE06 has lowest as the Fermi level crosses the gap of monolayer MoS₂, with the one at its top, and the neutral one of a bare O vacancy. None under −4 was tried, and those over +4 only for some impurities and added protons. The defect's own images are removed by that model too, with static permittivities, and its cell is lined up with the clean stack at the far atoms. Each binding energy is calculated as a difference from the same line in a gas, and put on an absolute scale by the measured O 1s at 539.9 eV in H₂O (as given in Huang, J. Chem. Theory Comput., 20, 7990, 2024). A shift uses no measured value. The valence edge of monolayer MoS₂ is the lone sheet's, at the layer's middle in the clean stack, in each functional's own bands, and a crystal's includes spin–orbit coupling. Its distance from this cell's last filled level is our DFT code's, with r²SCAN's for PBEsol. A measurement from the Fermi level is higher by that level's height over the edge. Against measurements, this study's HSE06 values (r²SCAN's at metals) were off on average by 0.32 eV (28.4%) in 55 shifts of atoms at interfaces or defects (with the right sign in 50 of the 51 of 0.3 eV or more), 0.33 eV (12.1%) in 16 shifts between layers (with the right sign in 16 of the 16 of 0.3 eV or more) and 0.42 eV (42% of a typical shift of 1 eV) in 38 lines counted from another element's or from a metal's Fermi level. Our marks are 25% with nine right signs in ten for each of the first two groups, and 0.5 eV for the third. By those, the first misses. Without GeO₂'s values, whose miss led us to change Ge's PAW file, the first group was 0.29 eV (26.6%) off, and the first misses. 49 more measured values have no calculated one. A measured peak's assignment to a bonding is itself often inferred, and some were measured on another shell, as Ga's and Ge's 3d. Of the shifts in the first two groups, O's 12 were 0.50 eV (32.1%) off. As a test of the frozen core, HSE06's shifts between gas molecules were set against all-electron ΔSCF in PySCF: O 1s was, on average over 15 shifts, 0.02 eV (1%) off. Each value is one atom's, in one small model, and atoms of one bonding differ by a few tenths of an eV in a glass. The core is frozen but for the hole."], "members": [{"member": "a dangling bond on O, backed by one Hf (built at H194), 2.4 Å into the amorphous HfO₂ from interface 1: O120, 1.4 Å from the defect's centre, with bonds to three Hf and one O", "note": "With the defect in charge +1, O121 lies 1.3 Å from its own site in the clean stack.", "HSE06": 3.13, "r²SCAN": 3.06, "PBEsol": 2.94}, {"member": "a dangling bond on O, backed by one Hf (built at H194), 2.4 Å into the amorphous HfO₂ from interface 1: O121, 0.0 Å from the defect's centre, with bonds to one Hf and one O", "note": "With the defect in charge +1, O121 lies 1.3 Å from its own site in the clean stack.", "HSE06": 1.75, "r²SCAN": 1.57}, {"member": "a dangling bond on O, backed by three Hf (built at H196), 1.5 Å into the amorphous HfO₂ from interface 2: O131, 1.5 Å from the defect's centre, with bonds to three Hf and one O", "note": "With the defect in charge +1, the defect has rebonded, and left the site at which it was built.", "HSE06": 3.52, "r²SCAN": 3.26, "PBEsol": 3.07}, {"member": "a dangling bond on O, backed by three Hf (built at H196), 1.5 Å into the amorphous HfO₂ from interface 2: O189, 0.0 Å from the defect's centre, with bonds to two Hf and one O", "note": "With the defect in charge +1, the defect has rebonded, and left the site at which it was built.", "HSE06": 1.59, "r²SCAN": 1.27, "PBEsol": 1.19}, {"member": "a dangling bond on O, backed by two Hf (built at H193), 1.8 Å into the amorphous HfO₂ from interface 1: O162, 0.0 Å from the defect's centre, with bonds to two Hf and one O", "HSE06": 1.28, "r²SCAN": 0.98}, {"member": "a dangling bond on O, backed by two Hf (built at H193), 1.8 Å into the amorphous HfO₂ from interface 1: O98, 1.5 Å from the defect's centre, with bonds to three Hf and one O", "HSE06": 2.81, "r²SCAN": 2.54, "PBEsol": 2.37}], "agreement": {"margin": 0.1, "all methods": {"on_each_member's_sign": {"agree": 6, "disagree": 0}, "on_each_pair's_order": {"agree": 15, "disagree": 0}}, "r²SCAN against HSE06": {"on_each_member's_sign": {"agree": 6, "disagree": 0}, "on_each_pair's_order": {"agree": 15, "disagree": 0}, "mean_difference": -0.233, "mean_absolute_difference_as_percent_of_the_mean_size": 9.9, "mean_absolute_difference_in_changes_between_members_as_percent_of_their_mean_size": 9.6}, "PBEsol against HSE06": {"on_each_member's_sign": {"agree": 4, "disagree": 0}, "on_each_pair's_order": {"agree": 6, "disagree": 0}, "mean_difference": -0.37, "mean_absolute_difference_as_percent_of_the_mean_size": 13.4, "mean_absolute_difference_in_changes_between_members_as_percent_of_their_mean_size": 13.4}}}]}